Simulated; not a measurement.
{"material": "amorphous Zn₆₀Si₂₀W₂₀ oxide", "nominal_atomic_percent": {"O": 61.54, "Si": 7.69, "W": 7.69, "Zn": 23.08}, "how_its_cells_were_made": "The learned potential PET-MAD-S 1.6 cooled 6 melts of about 104 atoms (starting temperature 2300 to 2600 K) at 50 to 58 K/ps, with its pressure corrected to DFT's, to 45% of their starting temperature, and then to 300 K in a few ps. VASP, in r²SCAN+rVV10 without spin, then relaxed each glass's atoms and volume at 0 K. Springs kept the hot anions from pairing. So fast a quench leaves more disorder than a real glass has, and the composition may really crystallise or unmix.", "cell": "Number 3 of 6. One cell's values scatter about the glass's.", "atoms_in_the_cell": {"O": 64, "Si": 8, "W": 8, "Zn": 24}, "structure": {"method": "A learned potential's quench, last relaxed in r²SCAN+rVV10 by our DFT code.", "cubic_cell_side_angstrom": 10.979, "positions_angstrom": {"O": [[2.48, 7.1, 0.4], [1.54, 7.7, 2.91], [6.87, 5.22, 7.55], [0.51, 3.69, 8.43], [9.76, 0.65, 0.75], [7.18, 3.32, 3.44], [3.67, 8.64, 7.18], [7.77, 7.39, 0.24], [9.3, 9.7, 9.94], [7.33, 2.56, 5.74], [4.02, 10.48, 4.4], [8.82, 9.1, 2.16], [9.31, 5.94, 9.03], [3.72, 9.15, 9.86], [8.48, 0.92, 3.69], [6.12, 9.8, 2.9], [9.03, 3.09, 7.66], [6.05, 9.93, 8.28], [1.51, 0.61, 0.76], [4.64, 1.5, 6.03], [4.7, 0.7, 10.91], [8.12, 0.33, 6.77], [4.18, 3.54, 9.29], [8.8, 5.42, 5.46], [5.09, 7.77, 1.21], [8.58, 8.67, 5.21], [0.16, 4.4, 5.97], [2.17, 1.38, 4.17], [3.81, 3.5, 4.44], [4.6, 6.3, 8.91], [0.64, 7.43, 5.9], [4.24, 8.01, 3.76], [6.94, 2.25, 1.03], [4.71, 4.29, 6.78], [5.98, 6.01, 4.97], [5.05, 1.53, 3.02], [6.59, 4.74, 10.15], [3.02, 9.46, 1.88], [7.07, 7.21, 2.9], [3.33, 0.45, 8.16], [1.38, 3.04, 10.66], [0.35, 2.69, 2.07], [2.42, 3.42, 6.67], [6.76, 9.96, 0.48], [0.93, 9.86, 9.24], [3.52, 5.9, 2.62], [10.93, 10.66, 3.65], [9.74, 3.36, 10.48], [5.79, 8.91, 5.51], [5.6, 4.46, 1.81], [8.32, 4.53, 1.45], [2.95, 5.86, 5.48], [0.28, 9.19, 0.87], [6.2, 2.64, 8.1], [1.35, 7.21, 8.63], [10.82, 5.34, 3.55], [10.67, 5.87, 0.48], [3.06, 2.67, 1.48], [9.59, 3.1, 4.35], [0.49, 1.71, 6.64], [7.95, 1.08, 9.33], [9.9, 8.52, 7.67], [1.13, 10.05, 6.59], [10.97, 1.21, 9.41]], "Si": [[0.06, 2.82, 9.73], [7.02, 3.65, 1.85], [1.55, 2.22, 1.08], [5.14, 9.34, 4.08], [3.44, 4.35, 5.79], [10.05, 4.62, 4.77], [8.13, 2.36, 4.33], [0.81, 3.27, 6.9]], "W": [[7.78, 1.86, 7.67], [3.45, 7.59, 1.87], [0.59, 8.43, 7.34], [4.24, 9.85, 8.32], [3.94, 1.36, 4.4], [5.56, 4.79, 8.75], [7.29, 8.47, 1.53], [10.74, 10.43, 10.62]], "Zn": [[4.5, 7.17, 5.63], [0.46, 7.27, 1.37], [7.38, 9.64, 6.3], [5.61, 5.97, 3.06], [1.38, 6.45, 4.37], [1.22, 0.46, 8.04], [3.06, 7.2, 9.55], [0.76, 0.45, 5.19], [9.08, 9.92, 3.93], [3.23, 10.65, 0.41], [10.32, 4.39, 1.69], [3.82, 4.0, 2.55], [1.25, 9.69, 2.67], [8.84, 5.21, 7.43], [7.42, 10.22, 9.72], [7.73, 7.04, 4.78], [8.46, 5.55, 10.7], [4.19, 2.29, 7.74], [8.51, 1.99, 10.96], [0.07, 6.14, 9.6], [5.93, 0.49, 1.5], [10.19, 1.18, 2.6], [6.48, 4.34, 5.74], [4.26, 2.51, 10.87]]}}, "density": {"method": "The volume that VASP's r²SCAN+rVV10 gave after the learned potential's quench.", "known_error": "It was 4% from the measured density (root mean square) in 45 oxide glasses and dense films.", "g_per_cm3": 5.38}, "thermal_conductivity": {"method": "Calculated by the harmonic theory of Allen and Feldman, in r²SCAN+rVV10 without spin, by our plane-wave PAW DFT code. That relaxed the cell's atoms again at its volume, to 0.003 eV/Å, and found its force constants by perturbation theory, at 500 eV and Γ. They were interpolated to 4×4×4 wavevectors, with the long-ranged forces of the Born charges. A mode's diffusivity sums its couplings to the others by the heat flux, and we gave that sum's delta function a Gaussian's standard deviation of 1 meV, which is four spacings of the lower half of the modes. The modes have Bose–Einstein statistics, and the structure is frozen at every temperature. Anharmonicity, the long free paths of sound waves, any electrons' heat and a film's interfaces are left out.", "known_error": "It usually reads low, and it failed its check on films. For about 55 bulk oxide glasses at room temperature, it gave a median 0.8 of the measured value, and 0.65 to 1.1 for eight in ten. About a quarter of those were measured as diffusivities, which we multiplied by our own heat capacities. For 19 oxide and nitride films the median was 0.8 too, but that range was 0.5 to 1.6, and it predicted the changes between one laboratory's films no better than assuming none. In–Zn and In–Ga–Zn oxides read 0.45 to 0.75, and no oxide of Hf or Zr could be checked. Other temperatures are nearly unchecked, and the cold values can be much lower still, as Si₃N₄'s was at 100 K.", "at_300_k_w_per_m_k": 0.583, "along_x_y_and_z_at_300_k_w_per_m_k": [0.557, 0.581, 0.61], "by_temperature_w_per_m_k": {"100 K": 0.352, "150 K": 0.448, "200 K": 0.51, "250 K": 0.552, "300 K": 0.583, "400 K": 0.623, "500 K": 0.647, "600 K": 0.662}}, "dielectric_response": {"method": "Perturbation theory in r²SCAN+rVV10 by our DFT code, on a shifted 2×2×2 mesh, with the ions' part from the harmonic modes at Γ. One soft mode can dominate that part in a cell.", "known_error": "These weren't themselves checked against measurements. In 356 oxide cells both constants were a median 2% above those of a method in VASP, whose static constant erred by about 25% against measured oxides. That one was 1.6 to 1.8 times too high for five of nine films with much La or Zr, and only 0.4 to 0.6 of the four highest measured constants, those of Nb₂O₅, SrTa₂O₆, LaLuO₃ and a bismuth borate.", "electronic_dielectric_constant": 3.52, "static_dielectric_constant": 10.9, "mean_born_charges_e": {"O": -1.89, "Si": 3.34, "W": 5.08, "Zn": 2.23}}, "run_times": ["r²SCAN+rVV10 relaxation, perturbation theory with a field and Allen–Feldman sums in our DFT code (104 atoms): 606 s on 16 vCPUs (AMD EPYC)."]}